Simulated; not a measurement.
{"formula": "PbCrO4", "space_group": "P2_1/c", "property": "orbital make-up of the electronic states", "method": {"name": "r²SCAN, with Löwdin's projections of the states", "program": "our DFT code", "known_error": "In our tests on 61 crystals, our DFT code and VASP agreed within 0.05 eV on a centre and 1 point on a share nine times in ten, but another choice of orbitals often changes a share by 10 to 60% of itself, and typically moves a centre by 0.1 eV, or by 0.3 for an early metal's d and 0.7 for a metal's p."}, "notes": ["Our DFT code projects the states on free atoms' orbitals, made orthogonal by Löwdin's method, and our own script averages over energy, so counts and shares are approximate.", "A shell's centre is the mean energy of the middle 80% of its filled states, over all its element's atoms, and its marks are the means around their 10% and 90% points. Its count includes its share of the bonds, so a formally empty shell has one too.", "What a shell has below the lowest energy that is counted, as in the 2s bands of N, O and F, is left out, so its count can be short.", "Energies are from the valence-band top, and states are counted down to −12 eV, or −17 for Pb 6s. A shell may have gaps between its marks, so its centre is a mean and needn't be a level. Weight in a distant band can pull a mark far out, and the centre too.", "The shares of the highest filled and the lowest empty state are means over any states that are degenerate with them. Those within 0.3 eV can differ, since a flatter band nearby can outweigh that state.", "The rest of the states lies in shells that aren't named, such as most elements' outer s, or in no orbital, as between the atoms. Most metals' empty p shells aren't projected on, so their neighbours' counts and shares take in part of that weight.", "These states are calculated without spin–orbit coupling, which would split Pb 6p.", "The remaining notes are on the crystal's structure and ground state.", "The gap in r²SCAN is typically 20 to 30% too narrow, by our tests."], "structure": {"cell": {"a": 6.804, "b": 7.437, "c": 8.741, "beta": 127.17}, "sites": [["Pb", "4e", 0.1803, 0.1406, 0.2825], ["Cr", "4e", 0.3206, 0.6649, 0.2013], ["O", "4e", 0.1436, 0.6556, 0.6268], ["O", "4e", 0.1937, 0.509, 0.2486], ["O", "4e", 0.3472, 0.5995, 0.0333], ["O", "4e", 0.3983, 0.2114, 0.1125]], "relaxed_in": "r²SCAN", "starting_structure": "a measured one from the Crystallography Open Database"}, "values": {"filled_shells": {"Pb 6s": {"electrons_per_atom": 1.9, "centre_eV": -5.02, "lower_mark_eV": -6.9, "upper_mark_eV": -0.7}, "Pb 6p": {"electrons_per_atom": 0.7, "centre_eV": -3.56, "lower_mark_eV": -4.8, "upper_mark_eV": -1.3}, "Cr 3d": {"electrons_per_atom": 3.9, "centre_eV": -3.96, "lower_mark_eV": -5.0, "upper_mark_eV": -2.6}, "O 2p": {"electrons_per_atom": 4.7, "centre_eV": -2.49, "lower_mark_eV": -4.6, "upper_mark_eV": -0.8}}, "shares_within_0.3_eV_of_the_valence_band_top_percent": {"O 2p": 70, "Pb 6s": 23, "Cr 3d": 3, "Pb 6p": 2, "the rest": 2}, "shares_within_0.3_eV_of_the_conduction_band_bottom_percent": {"Cr 3d": 57, "O 2p": 24, "Pb 6p": 16, "the rest": 3}, "shares_of_the_highest_filled_state_percent": {"O 2p": 69, "Pb 6s": 26, "Pb 6p": 2, "Cr 3d": 2, "the rest": 2}, "shares_of_the_lowest_empty_state_percent": {"Cr 3d": 59, "Pb 6p": 19, "O 2p": 19, "the rest": 2}}, "ground_state": {"method": "r²SCAN", "program": "our DFT code", "energy_above_hull_meV_per_atom": 0, "magnetic_order": "none"}, "run_times": {"this_property": ["Our DFT code, r²SCAN single point with density of states (24 atoms, 4×4×4 k-mesh, 576-point k-mesh for the density of states): 56 s on 16 vCPUs (AMD EPYC)."]}}